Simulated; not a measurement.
{"formula": "C4H12FeN10S4", "space_group": "P-1", "property": "effective masses", "method": {"name": "r²SCAN+rVV10 without spin–orbit coupling or phonons, as the bare bands' conductivity masses, averaged over each edge's carriers at 300 K", "program": "The DFT code and BoltzTraP2 26.3.1"}, "notes": ["A carrier's mass is the harmonic mean over directions.", "The distance to the next band is the least at one k-point, among the states within 0.1 eV of the edge.", "A density-of-states mass gives the effective density of states at 300 K, and can lie under the conductivity mass where a band isn't parabolic.", "Values are capped at 50 mₑ. A heavier mass is only rough, and the interpolation's noise can make it far too light.", "Coordinates of k are in the reciprocal axes of the conventional cell.", "The remaining notes are on the crystal's structure and ground state.", "In a crystal of molecules, the gap in r²SCAN+rVV10 was typically 35 to 45% narrower than by G₀W₀ in our tests."], "caution": "Some of these results are doubtful; see the notes after them.", "values": {"electron_mass_mₑ": 1.9, "electron_masses_by_direction_mₑ": {"along [10−1]": 0.7, "at 7° from [110]": 7.3, "at 19° from [1−11]": "over 50"}, "electron_density_of_states_mass_mₑ": 5.7, "effective_density_of_conduction_states_at_300_K_per_cm3": 3.4e+20, "conduction_bottom_at": "zone-boundary point k = (0.5, 0.5, 0.5)", "distance_to_the_next_conduction_band_eV": 0.47, "hole_mass_mₑ": 7.6, "hole_masses_by_direction_mₑ": {"at 26° from the normal to the bc plane": 3.8, "at 10° from [110]": 11, "at 7° from c": 25}, "hole_density_of_states_mass_mₑ": 6.6, "effective_density_of_valence_states_at_300_K_per_cm3": 4.3e+20, "valence_top_at": "zone-boundary point k = (0, 0, 0.5)", "distance_to_the_next_valence_band_eV": 0.06}, "structure": {"cell": {"a": 5.164, "b": 7.783, "c": 8.396, "alpha": 78.96, "beta": 84.48, "gamma": 87.22}, "sites": [["Fe", "1a", 0, 0, 0], ["C", "2i", 0.1123, 0.8588, 0.6867], ["C", "2i", 0.3419, 0.6882, 0.1515], ["N", "2i", 0.0695, 0.6737, 0.5008], ["N", "2i", 0.093, 0.2207, 0.2293], ["N", "2i", 0.1986, 0.1728, 0.0818], ["N", "2i", 0.1951, 0.8102, 0.5458], ["N", "2i", 0.2143, 0.8103, 0.0965], ["H", "2i", -0.015, 0.7219, 0.3958], ["H", "2i", 0.1811, 0.3166, 0.2706], ["H", "2i", 0.2054, 0.58, 0.4784], ["H", "2i", 0.2126, 0.286, -0.0038], ["H", "2i", 0.3556, 0.864, 0.4787], ["H", "2i", 0.3851, 0.1269, 0.1006], ["S", "2i", 0.2612, 0.0185, 0.7558], ["S", "2i", 0.4682, 0.4748, 0.7725]], "relaxed_in": "r²SCAN+rVV10", "starting_structure": "a measured one from the Crystallography Open Database"}, "ground_state": {"method": "r²SCAN+rVV10", "program": "dft", "energy_above_hull_meV_per_atom": 222, "magnetic_order": "none"}, "notes_on_the_results": {"notes": ["Electrons, whose edge lies at the zone-boundary point k = (0.5, 0.5, 0.5): 0.70 mₑ along [10−1], 7.33 at 7° from [110] and 110 at 19° from [1−11], with a harmonic mean of 1.91. Their density-of-states mass, with all bands and valleys, is 5.71 mₑ. At the edge's own wavevector, the next band lies 0.92 eV higher. Among the states within 0.1 eV of the edge, that vertical distance falls to about 0.47 eV.", "HSE06 puts the conduction bottom at zone-boundary point k = (0, 0, 0.5), so the electrons' masses may differ from these.", "The gap of these bands, 2.02 eV, is well under HSE06's with spin–orbit coupling, 3.90, so their edges may be other states than the real ones, or have other shapes.", "The remaining notes are on the crystal's structure and ground state.", "Its volume ends 8% smaller than in the measured structure from which it began. The calculation leaves out thermal and zero-point expansion.", "An atom of Fe has a shortest bond of 1.90 Å, against 2.12 in the starting structure. So it may have ended in a lower spin state than the real crystal's, and then the structure, moments and gap aren't the real one's."], "on_the_method": {"known_error": "We have no test on crystals of molecules or on bands as narrow as its holes', whose masses depend strongly on the functional, and whose real carriers often hop as small polarons."}}, "run_times": {"this_property": ["r²SCAN+rVV10 single point with band energies, 6 runs (31 atoms, 36 k-points): from 8 s (bands at 1 k-point) to 39 s (bands at 91 k-points) on 16 vCPUs, summing to 2.4 min.", "BoltzTraP2, band interpolation and Boltzmann transport (31 atoms, 3 bands, 612 irreducible k-points): 8 s on 4 vCPUs (AMD EPYC).", "Together these used 39 vCPU-minutes."]}}